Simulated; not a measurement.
{"formula": "FeZn4", "space_group": "I4/m", "property": "orbital make-up of the electronic states", "method": {"name": "r²SCAN, with Löwdin's projections of the states", "program": "our DFT code", "known_error": "In our tests on 61 crystals, our DFT code and VASP agreed within 0.05 eV on a centre and 1 point on a share nine times in ten, but another choice of orbitals often changes a share by 10 to 60% of itself, and typically moves a centre by 0.1 eV, or by 0.3 for an early metal's d and 0.7 for a metal's p."}, "notes": ["Our DFT code projects the states on free atoms' orbitals, made orthogonal by Löwdin's method, and our own script averages over energy, so counts and shares are approximate.", "A shell's centre is the mean energy of the middle 80% of its filled states, over all its element's atoms, and its marks are the means around their 10% and 90% points. Its count includes its share of the bonds, so a formally empty shell has one too.", "In our tests against measurement (in arXiv:1505.05245 and arXiv:2007.11150), r²SCAN put the d states of Zn and Cd 1.6 to 3.2 eV too high.", "Energies are from the Fermi level, and states are counted down to −12 eV, or −17 for Zn 3d. A shell may have gaps between its marks, so its centre is a mean and needn't be a level. Weight in a distant band can pull a mark far out, and the centre too.", "Densities of states are of both spins, and are converged to about 5%, except beside narrow peaks and in dips. Those at the Fermi level are averaged over about 0.1 eV, so beside a steep edge they take in its tail.", "The remaining notes are on the crystal's structure and ground state.", "r²SCAN puts the magnetic metals Cr, Fe and Co too low in energy beside many of their compounds, so one that has been made can seem unstable, most of all where that element is among its competing phases.", "r²SCAN can give a metal moments that are too large, or that the real one lacks, and can choose the wrong order."], "caution": "Some of these results are doubtful; see the notes after them.", "values": {"filled_shells": {"Fe 3d": {"electrons_per_atom": 7.0, "centre_eV": -2.34, "lower_mark_eV": -4.2, "upper_mark_eV": -0.6}, "Zn 3d": {"electrons_per_atom": 10.0, "centre_eV": -7.73, "lower_mark_eV": -8.4, "upper_mark_eV": -7.1}}, "states_at_the_fermi_level_per_eV_per_atom": 0.38, "mean_states_per_eV_per_atom_in_ranges_from_the_fermi_level": {"−1.5 to 0 eV": 0.51, "−0.3 to 0 eV": 0.42, "0 to 0.3 eV": 0.31, "0 to 1.5 eV": 0.28}, "shares_at_the_fermi_level_percent": {"Fe 3d": 43, "Zn 3d": 2, "the rest": 55}, "states_at_the_fermi_level_per_eV_per_atom_of_its_element": {"Fe 3d": 0.81, "Zn 3d": 0.01}}, "structure": {"cell": {"a": 5.952, "c": 3.782}, "sites": [["Fe", "2a", 0, 0, 0], ["Zn", "8h", 0.2059, 0.4007, 0]], "relaxed_in": "r²SCAN", "starting_structure": "a calculated one from the Alexandria database"}, "ground_state": {"method": "r²SCAN", "program": "our DFT code", "energy_above_hull_meV_per_atom": 52, "magnetic_order": "antiferromagnetic"}, "notes_on_the_results": {"notes": ["Within 1.5 eV of the Fermi level the density of states, per eV and atom and averaged over about 0.1 eV, is highest (0.65) at −0.80 eV. Within 1.5 eV of the Fermi level it is lowest (0.18) at +1.35 eV.", "The rest of the states lies in shells that aren't named, such as most elements' outer s, or in no orbital, as between the atoms. At the Fermi level it is so large that the named shells are a poor description. Most metals' empty p shells aren't projected on, so their neighbours' counts and shares take in part of that weight."]}, "run_times": {"this_property": ["Our DFT code, r²SCAN single point with density of states (10 atoms, 324 k-points, 2,057-point k-mesh for the density of states, spin-polarised): 64 s on 16 vCPUs (Intel Xeon)."]}}